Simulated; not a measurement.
{"formula": "SbAsTeSe2", "space_group": "R3m", "property": "Raman spectrum", "method": {"name": "harmonic modes at Γ, from force constants by displacements in r²SCAN+rVV10, and Born charges and Raman tensors by perturbation theory in r²SCAN, with Placzek's formula for a powder's areas at 532 nm and 300 K, off resonance", "program": "The DFT code, with our own scripts for the modes, their symmetries and their areas", "known_error": "In our tests on 40 insulators, half of 110 measured Raman lines were met within 1.4%, and nine in ten within 7%."}, "notes": ["Strongest means of largest area. Widths aren't calculated, and a narrow line may stand taller.", "Only a few kinds of bond are examined in naming a mode's motion, so it may also stretch others.", "Polar modes are given at their transverse frequencies, with only the Raman area that is scattered within about 15 cm⁻¹ of those. Their longitudinal and oblique waves scatter at other frequencies, and are left out of the lines, the total and the shares.", "Stability away from Γ wasn't calculated.", "The values leave out spin–orbit coupling.", "The remaining notes are on the crystal's structure and ground state.", "The ground state's two gaps alone don't show whether spin–orbit coupling has inverted the bands.", "Without spin–orbit coupling, a narrow gap in r²SCAN+rVV10 of a compound of Sb, Te, Hg or Tl can be too wide as well as too narrow.", "With spin–orbit coupling a gap in r²SCAN+rVV10 is usually too narrow, unless the bands are inverted, so it needn't be nearer the real one than the gap without."], "caution": "Some of these results are doubtful; see the notes after them.", "values": {"lines_allowed_by_symmetry": 8, "strongest_line_cm-1": null, "strongest_line_percent_of_area": null, "strongest_line_efficiency_1e-9_per_cm_per_sr": null, "total_efficiency_1e-9_per_cm_per_sr": null, "lines": [{"frequency_cm-1": 49, "symmetry": "E", "area_percent_of_strongest": null, "kinetic_energy_and_motion": "As 36%, Sb 23%, Te 21%"}, {"frequency_cm-1": 68, "symmetry": "E", "area_percent_of_strongest": null, "kinetic_energy_and_motion": "Sb 42%, Se 33%, As 16%; stretches Sb–Se"}, {"frequency_cm-1": 82, "symmetry": "A1", "area_percent_of_strongest": null, "kinetic_energy_and_motion": "Te 39%, Se 25%, Sb 21%"}, {"frequency_cm-1": 133, "symmetry": "E", "area_percent_of_strongest": null, "kinetic_energy_and_motion": "Se 50%, Te 34%"}, {"frequency_cm-1": 139, "symmetry": "E", "area_percent_of_strongest": null, "kinetic_energy_and_motion": "Se 64%, As 19%"}, {"frequency_cm-1": 149, "symmetry": "A1", "area_percent_of_strongest": null, "kinetic_energy_and_motion": "Se 90%; stretches Sb–Se"}, {"frequency_cm-1": 190, "symmetry": "A1", "area_percent_of_strongest": null, "kinetic_energy_and_motion": "Se 36%, Sb 34%, As 20%; stretches Sb–Se"}, {"frequency_cm-1": 218, "symmetry": "A1", "area_percent_of_strongest": null, "kinetic_energy_and_motion": "As 50%, Te 18%, Se 16%; stretches As–Te"}], "optical_modes_by_where_symmetry_allows_them": {"Raman and infrared": "4A1 + 4E"}, "mean_electronic_permittivity": null}, "structure": {"cell": {"a": 3.994, "c": 29.117}, "sites": [["Sb", "3a", 0, 0, 0], ["As", "3a", 0, 0, 0.2115], ["Te", "3a", 0, 0, 0.8235], ["Se", "3a", 0, 0, 0.3875], ["Se", "3a", 0, 0, 0.6035]], "relaxed_in": "r²SCAN+rVV10", "starting_structure": "a calculated one, made by putting other elements into a structure from the Materials Project or the Crystallography Open Database and relaxing it with the learned potential PET-OMat"}, "ground_state": {"method": "r²SCAN+rVV10", "program": "dft", "energy_above_hull_meV_per_atom": 6, "magnetic_order": "none"}, "notes_on_the_results": {"notes": ["In r²SCAN+rVV10 the crystal has almost no gap, so any laser would be in resonance.", "In r²SCAN+rVV10 the least direct gap is only 0.28 eV, under our limit of 0.3 eV, below which the response to a field may not be converged.", "In r²SCAN+rVV10 the least direct gap is only 0.28 eV, under our limit of 0.7 eV, below which a response of third order depends strongly on the gap, and may not be converged. So the lines' areas, the permittivity and any longitudinal frequency are unsettled, and nothing that rests on them counts as a value.", "Its lines under 50 cm⁻¹ aren't counted among the strongest, in the shares or in the efficiencies. They lie close to the laser's own line, and their areas go nearly as the inverse square of an unsure frequency. As calculated, and in percent of the strongest line above 50 cm⁻¹, the area is 47 at 49 cm⁻¹.", "By the unsettled areas, the line of largest area above 50 cm⁻¹, at 139 cm⁻¹ and of symmetry E, has an efficiency of 851356 × 10⁻⁹ per cm and steradian, and 38% of the area of all the transverse lines above 50 cm⁻¹. Together, they have 2213877 × 10⁻⁹ per cm and steradian.", "The line at 133 cm⁻¹ is 65% as strong as the strongest, so the calculation's error could make them change places.", "For the three strongest lines above 50 cm⁻¹ by the unsettled areas, the sites with at least 15% of the kinetic energy are: Se1 (49%) and As (19%) in the E line at 139 cm⁻¹; Se2 (47%) and Te (34%) in the E line at 133 cm⁻¹; Te (39%), Se1 (23%) and Sb (21%) in the A1 line at 82 cm⁻¹. An element's sites are numbered in the structure's order.", "With a least direct gap of only 0.28 eV in r²SCAN+rVV10, the Raman strengths are rough, and in our test a gap of 1.2 eV gave ZnO the wrong strongest line. They grow fast as a gap narrows, so any error in the gap shows in them, and a laser of 2.33 eV that is near the real gap, or above it, gives other strengths, by resonance."]}, "run_times": {"this_property": ["r²SCAN+rVV10 finite-difference Γ-point phonons with their ground state, 2 runs (5 atoms): 38 s (392 k-points) and 1.8 min (1,250 k-points) on 16 vCPUs (AMD EPYC).", "r²SCAN DFPT permittivity and Born charges with their ground state (5 atoms, 392 k-points, further k-points of its own for the field's response): 62 s on 16 vCPUs (AMD EPYC).", "r²SCAN DFPT Raman tensors and χ⁽²⁾ with their ground state (5 atoms, 6×6×6 k-mesh, 18×18×18 k-mesh for the density and further k-points of its own for the field's response): 11 min on 16 vCPUs (AMD EPYC).", "Together these used 4.0 vCPU-hours."]}}